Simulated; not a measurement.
{"formula": "HfNiAl4", "space_group": "Cmcm", "property": "Bader charges", "method": {"name": "r²SCAN, with Bader's analysis of the density", "program": "our DFT code", "known_error": "In our tests on over 100 crystals, our DFT code's and VASP's mean charges of an element differed by 0.01 e in the median, and by about 0.3 e at most, in perchlorates, where our DFT code's match a calculation with all the electrons."}, "notes": ["Sites are numbered by element in the order of the structure's list, and are given only where an element's atoms differ by 0.05 e or more.", "A Bader charge is not an oxidation state: in a salt it's usually smaller, and in an alloy it also counts how the atoms share the space.", "Our own script averages the atoms' charges, and gives any maximum of the density on a bond between two like atoms of a non-metal or metalloid to those atoms.", "Electrons between the atoms, as in an electride, count as an atom's unless the density has a maximum there.", "The values leave out spin–orbit coupling."], "structure": {"cell": {"a": 3.924, "b": 14.728, "c": 6.485}, "sites": [["Hf", "4c", 0, 0.381, 0.25], ["Ni", "4c", 0, 0.7287, 0.25], ["Al", "4a", 0, 0, 0], ["Al", "4c", 0, 0.5727, 0.25], ["Al", "8f", 0, 0.1856, 0.0509]], "relaxed_in": "r²SCAN", "starting_structure": "a calculated one from the Alexandria database"}, "values": {"mean_charges_e": {"Hf": 1.27, "Ni": -3.87, "Al": 0.65}, "charges_of_unlike_sites_e": {"Al1": -0.29, "Al2": 0.31, "Al3": 1.3}, "mean_basin_volumes_Å3": {"Hf": 16.3, "Ni": 26.6, "Al": 12.7}}, "ground_state": {"method": "r²SCAN", "program": "our DFT code", "energy_above_hull_meV_per_atom": 93, "magnetic_order": "none"}, "run_times": {"this_property": ["Our DFT code, r²SCAN single point with Bader charges (12 atoms, 480 k-points): 46 s on 4 vCPUs (AMD EPYC)."]}}